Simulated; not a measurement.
{"material": "amorphous Sb₃₅Te₆₅", "nominal_atomic_percent": {"Sb": 35.0, "Te": 65.0}, "how_its_cells_were_made": "A learned potential (a NEP) cooled 6 melts of about 99 atoms (starting temperature 1200 K) at 2.1 to 6.3 K/ps, under 0.3 GPa, and another, PET-MAD, annealed them. VASP, in r²SCAN+rVV10 without spin, then relaxed each glass's atoms and volume at 0 K. The melts were cooled under a load, which was chosen to bring six trial glasses near their measured densities. So fast a quench leaves more disorder than a real glass has, and the composition may really crystallise or unmix.", "cell": "Number 4 of 6. One cell's values scatter about the glass's.", "atoms_in_the_cell": {"Sb": 34, "Te": 64}, "structure": {"method": "A learned potential's quench, last relaxed in r²SCAN+rVV10 by our DFT code.", "cubic_cell_side_angstrom": 15.156, "positions_angstrom": {"Sb": [[4.72, 14.38, 13.45], [7.68, 3.15, 5.98], [8.27, 0.61, 2.08], [0.99, 9.69, 6.66], [14.52, 6.77, 3.24], [0.28, 9.04, 11.06], [9.41, 8.07, 3.36], [7.87, 8.5, 11.31], [11.14, 5.71, 6.17], [5.53, 11.58, 9.11], [0.03, 4.92, 11.05], [11.18, 11.55, 11.65], [9.48, 5.68, 14.14], [8.58, 4.65, 9.91], [12.05, 0.01, 0.18], [10.09, 10.03, 6.81], [13.44, 1.47, 9.26], [0.08, 13.34, 7.79], [3.85, 6.91, 6.52], [8.56, 10.18, 0.45], [4.11, 1.8, 2.99], [11.38, 3.27, 2.6], [1.21, 1.63, 6.0], [2.85, 13.05, 4.61], [4.16, 8.62, 2.53], [5.53, 3.04, 14.67], [1.59, 6.83, 14.69], [1.26, 1.41, 11.7], [11.78, 6.84, 10.79], [5.57, 13.04, 1.42], [3.79, 6.76, 11.08], [2.94, 4.8, 3.04], [5.54, 2.5, 11.29], [8.35, 13.59, 7.0]], "Te": [[1.22, 2.81, 9.22], [14.13, 7.15, 12.85], [10.11, 3.39, 7.57], [6.88, 6.03, 12.28], [1.47, 0.15, 3.49], [12.26, 10.37, 2.89], [3.06, 11.87, 1.91], [5.28, 6.4, 4.14], [10.37, 13.43, 1.66], [13.68, 0.52, 6.51], [1.5, 5.68, 5.44], [6.66, 3.2, 2.15], [7.81, 8.73, 5.62], [13.22, 8.92, 8.97], [4.2, 6.29, 0.65], [0.37, 4.67, 1.63], [13.97, 2.65, 12.51], [12.38, 8.93, 5.29], [10.33, 12.4, 5.36], [9.43, 7.38, 9.11], [3.23, 1.39, 15.02], [1.85, 11.15, 8.93], [7.31, 11.34, 2.8], [8.39, 11.72, 9.2], [5.56, 14.6, 3.8], [5.91, 12.2, 6.33], [13.17, 5.37, 8.73], [11.02, 14.92, 9.02], [9.94, 2.06, 0.18], [7.52, 7.48, 1.29], [7.95, 1.54, 10.07], [6.4, 1.28, 7.65], [14.39, 12.94, 1.32], [0.16, 11.88, 5.04], [1.29, 8.76, 1.98], [0.59, 14.38, 14.47], [3.62, 9.62, 5.54], [12.17, 4.94, 0.26], [9.65, 1.16, 4.46], [8.98, 12.93, 14.38], [13.42, 1.26, 2.27], [14.79, 14.46, 10.58], [2.28, 12.62, 13.3], [4.3, 2.63, 5.67], [6.54, 5.41, 7.78], [13.88, 11.53, 12.56], [2.81, 8.87, 12.92], [6.16, 9.97, 14.08], [1.54, 7.07, 9.3], [9.29, 5.32, 3.93], [4.21, 0.05, 10.76], [10.55, 14.3, 11.69], [10.26, 8.28, 13.34], [13.69, 10.57, 0.01], [5.58, 8.75, 9.29], [10.74, 4.24, 11.93], [2.53, 14.71, 7.37], [7.16, 0.94, 13.75], [12.33, 7.57, 1.41], [4.39, 4.17, 9.11], [2.53, 4.62, 12.72], [6.53, 12.13, 12.38], [13.15, 4.29, 4.78], [12.37, 11.63, 9.06]]}}, "density": {"method": "The volume that VASP's r²SCAN+rVV10 gave after the learned potential's quench.", "known_error": "It was about 4% under the measured density in 32 chalcogenide glasses and films.", "g_per_cm3": 5.87}, "thermal_conductivity": {"method": "Calculated by the harmonic theory of Allen and Feldman, in r²SCAN+rVV10 without spin, by our plane-wave PAW DFT code. That relaxed the cell's atoms again at its volume, to 0.003 eV/Å, and found its force constants by perturbation theory, at 300 eV and Γ. They were interpolated to 4×4×4 wavevectors. The long-ranged forces of the Born charges are left out in this cell, where the filled and empty levels at that k-point, which may be a defect's, lie within 0.5 eV, and the levels there are smeared by 0.05 eV. A mode's diffusivity sums its couplings to the others by the heat flux, and we gave that sum's delta function a Gaussian's standard deviation of 0.27 meV, which is four spacings of the lower half of the modes. The modes have Bose–Einstein statistics, and the structure is frozen at every temperature. Anharmonicity, the long free paths of sound waves, any electrons' heat and a film's interfaces are left out.", "known_error": "It usually reads low, and it failed its check on changes. For about 35 chalcogenide glasses and films at room temperature, it gave a median of about 0.75 of the measured value, and 0.6 to 1.15 for eight in ten. Most bulk selenides read about 0.7, as did Ge₂Sb₂Te₅, the best-measured film, while one laboratory's films and two Te-rich glasses mostly read high. It followed the changes among bulk Ge–Ga–Se glasses, but among like tellurides it did worse than assuming none. Other temperatures are unchecked, and many such glasses soften or crystallise below 600 K.", "cautions": ["Some of these results are doubtful; see the notes after them."], "at_300_k_w_per_m_k": 0.153, "along_x_y_and_z_at_300_k_w_per_m_k": [0.158, 0.149, 0.153], "by_temperature_w_per_m_k": {"100 K": 0.144, "150 K": 0.149, "200 K": 0.152, "250 K": 0.153, "300 K": 0.153, "400 K": 0.154, "500 K": 0.154, "600 K": 0.154}, "notes_on_the_results": {"cautions": ["In this cell, some interpolated modes away from Γ are imaginary, and are left out."]}}, "notes_on_the_results": {"remarks": ["6 of the 6 melts showed Bragg peaks at first, and ended amorphous only when cooled again, faster."]}, "run_times": ["r²SCAN+rVV10 relaxation, perturbation theory and Allen–Feldman sums in our DFT code (98 atoms): 3,127 s on 16 vCPUs (AMD EPYC)."]}